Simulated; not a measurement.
{"material": "A free film of rutile (P4₂/mnm) GeO2 with (101) faces, 6 layers of cations thick, in a 2×1 cell, at its crystal's own lattice, with 5 × (HF taken up) on each face of the cell", "series": ["A free film of a compound in the phase rutile (P4₂/mnm) with (101) faces, 6 layers of cations thick, in a 2×1 cell, at its crystal's own lattice, with 5 × (HF taken up) on each face of the cell. What changes is the compound.", "A free film of rutile (P4₂/mnm) GeO2 with (101) faces, 6 layers of cations thick, in a 2×1 cell, at its crystal's own lattice, with both faces ended alike. What changes is the ending.", "A free film of rutile (P4₂/mnm) GeO2 with (101) faces, 6 layers of cations thick, in a 2×1 cell, at its crystal's own lattice, with n × (HF taken up) on each face of the cell. What changes is the number n."], "method": "Plane-wave PAW DFT in VASP 6.6.1, with static nuclei and a 600 eV cutoff, on a neutral periodic film of Ge24O48F10H10 with 14 Å of vacuum and a dipole correction. It was cut from the crystal's r²SCAN+rVV10 structure (indexed on a cell of 4.404, 4.404 and 2.875 Å at 90.0°, 90.0° and 90.0°), with a face of 8.808 × 5.259 Å at 90.0°. Energies are on a 1×3 k-mesh that is shifted off Γ. Levels are on a 2×4 one with Γ, which can miss a band's edge, and so are HSE06's energies, as differences from r²SCAN+rVV10's. One-shot HSE06 is HSE06's energy and levels on r²SCAN+rVV10's orbitals, without self-consistency. There is no vibrational energy, substrate or electrode. The learned potential PET-MAD, with an electrostatic term of ours, relaxed 1174 arrangements of a face on 2 cuts of the crystal, with the inside held, and then 64 whole films. It also relaxed 5 starts made from the forms that like films take at another thickness or strain, in a smaller cell or in a like compound. With steps from PET-MAD, r²SCAN+rVV10 relaxed 4 structures, and this is the lowest that keeps the phase. The others ended +0.02, +0.03 and +0.06 eV from it. No larger cell was searched, and no other phase unless this film or a like one fell into it. Its cations were cut only as they can be in the face's smallest cell. Every atom was free, with no symmetry. The other functionals' values are single points on that structure and on its crystal's. By our own marks, a film keeps its phase if at most a twentieth of its middle layers' bonds break, as few are new, and as vectors they lie within 0.35 Å of the crystal's on average. A bond that moves by over 1.2 Å counts as broken.", "known_errors": ["We have no measured energy for this sort of ending.", "The crystals' ionisation energies in HSE06, one-shot or self-consistent, against 9 from photoemission on oxides and GaN: 7% off on average (our mark is 10%), and 3 are too large in size; the changes between them are 71% off (mark 50%), and 24 of 27 go the right way. This missed our marks.", "A search with twice the effort, from another seed, found a lower form, by over 0.02 J/m², in 3 of 34 films with an ending or moved ions that keep their phase. The largest gain was 0.09 J/m², or 8% of their mean surface energy.", "The records give the forms so found, but a film with no such start may have missed as much.", "With hydrogen on the faces, the levels depend on which of several nearly tied arrangements is lowest. In 33 of our first 94 watered films with several forms, those within 0.1 eV of each other differed by over 0.5 eV in the vacuum's step, and by up to 1.9 eV, or 30% of an ionisation energy.", "In PBEsol, Quantum ESPRESSO's energies for each area differ from VASP's by 1.1% on average, in 82 of our bare films.", "On average over the 15 of our bare GeO2 films that had both, one-shot HSE06 differs from self-consistent HSE06 by 0.5% in the energy for each area, +0.01 eV (+0.1%) in the ionisation energy and -0.02 eV (-0.6%) in the gap."], "doubts": ["Some of these results are doubtful; see the notes after them."], "thickness_at_the_crystal's_density_nm": 1.44, "r²SCAN+rVV10_phase": "Of the 72 bonds that its middle has as cut, it has broken 0, and it has made 0 new. As vectors they lie 0.01 Å from the crystal's. The coordination there is 6.0. So it keeps its phase.", "energies": {"about": "The film's energy over that of its crystal and the gases, for the area of its two faces, so it's their mean. The cell takes up 10 HF, as free molecules at 0 K.", "surface_energy_J_per_m2": {"r²SCAN+rVV10": -0.958, "r²SCAN": -1.008, "PBEsol": -0.933, "LDA": -1.321, "one-shot HSE06": -0.812}, "the_compound's_usual_phase": "rutile (P4₂/mnm)", "the_film's_energy_over_that_phase's_crystal_and_the_gases_meV_per_cation": {"r²SCAN+rVV10": -230.8, "r²SCAN": -242.8, "PBEsol": -224.8, "LDA": -318.4, "one-shot HSE06": -195.6}, "coverage": "10.79 × (HF taken up) per nm²", "energy_of_the_change_from_the_bare_film_eV": {"for": "each (HF taken up)", "r²SCAN+rVV10": -1.748, "r²SCAN": -1.619, "PBEsol": -1.469, "LDA": -1.888, "one-shot HSE06": -1.396, "methods_agree_on_the_sign": "yes"}}, "r²SCAN+rVV10_stress": {"about": "The film's stress beyond its crystal's, as the mean of its two faces. It's positive where a face would shrink, and x is along the cell's first axis.", "surface_stress_N_per_m": {"xx": -1.44, "yy": -1.53, "xy": -0.34}}, "levels_eV": {"the_top's_vacuum_over_the_bottom's": {"r²SCAN+rVV10": -0.52, "r²SCAN": -0.52, "PBEsol": -0.52, "LDA": -0.51}, "about_the_edges": "Against the vacuum beside each face. The film's own edges are its last filled and first empty levels, wherever in the film they lie. The crystal's edges are those of the bulk, placed by the mean potential at the middle layers' cations, so they leave out surface states and confinement.", "the_film's_own_edges": {"r²SCAN+rVV10": {"top": {"ionisation_energy": 7.7, "electron_affinity": 4.8}, "bottom": {"ionisation_energy": 8.21, "electron_affinity": 5.32}, "gap": 2.9}, "one-shot HSE06": {"top": {"ionisation_energy": 8.6, "electron_affinity": 4.48}, "bottom": {"ionisation_energy": 9.11, "electron_affinity": 5.0}, "gap": 4.12}}, "the_crystal's_edges": {"r²SCAN+rVV10": {"top": {"ionisation_energy": 7.61, "electron_affinity": 5.14}, "bottom": {"ionisation_energy": 8.13, "electron_affinity": 5.66}, "gap": 2.46}, "one-shot HSE06": {"top": {"ionisation_energy": 8.5, "electron_affinity": 4.82}, "bottom": {"ionisation_energy": 9.02, "electron_affinity": 5.34}, "gap": 3.68}}, "change_in_the_crystal's_ionisation_energy_from_the_bare_film_as_the_faces'_mean": {"r²SCAN+rVV10": 0.12, "one-shot HSE06": 0.11, "methods_agree_on_the_sign": "yes"}}, "r²SCAN+rVV10_structure": {"about": "Coordinations are Hoppe's effective ones, with their weighted bond lengths. An anion's charge is Bader's, with its hydrogens'. A face's anions are those down to 1.2 Å under its outer layer of cations.", "space_group_within_0.05_A": "P1", "its_cut_leaves_two_like_faces": true, "the_crystal": {"coordination": 6.0, "bond_A": 1.887, "bader_charge_e": 2.59, "anions": ["8 O on 3 cations at 1.89 Å, -1.30 e"]}, "layers_of_cations_from_the_top": {"coordination": [5.8, 6.0, 6.0, 6.0, 6.0, 5.9], "bond_A": [1.856, 1.888, 1.887, 1.887, 1.887, 1.864], "bader_charge_e": [2.65, 2.59, 2.59, 2.59, 2.59, 2.64]}, "spacings_between_them_A": [2.411, 2.407, 2.408, 2.407, 2.412], "their_changes_from_the_crystal's_percent": [0.2, 0.0, 0.0, 0.0, 0.2], "each_face's_anions_and_any_foreign_ones_inside": {"top": ["4 F on 1 cation at 1.76 Å, -0.73 e", "1 F on 2 cations at 1.92 Å, -0.74 e", "4 O on 3 cations at 1.88 Å, -1.30 e", "3 OH on 2 cations at 1.88 Å, -0.61 e", "1 OH2 on 0 cations, +0.08 e"], "bottom": ["4 F on 1 cation at 1.78 Å, -0.74 e", "1 FH on 0 cations, +0.01 e", "4 O on 3 cations at 1.88 Å, -1.30 e", "4 OH on 2 cations at 1.89 Å, -0.60 e"]}, "cell_A": [[8.808, 0.0, 0.0], [0.0, 5.259, 0.0], [0.0, 0.0, 32.5]], "fractional_positions": {"H": "0.1684 0.4928 0.7839; 0.9992 0.5369 0.7735; 0.1267 0.7210 0.7380; 0.5307 0.3568 0.7254; 0.7203 0.8567 0.7250; 0.4740 0.1267 0.2753; 0.7757 0.6223 0.2752; 0.9703 0.1215 0.2749; 0.3414 0.6945 0.2624; 0.2059 0.5491 0.2263", "O": "0.0937 0.6242 0.7797; 0.6039 0.2666 0.7078; 0.6474 0.7654 0.7075; 0.1421 0.7575 0.7067; 0.8495 0.2002 0.6624; 0.3479 0.2049 0.6620; 0.4032 0.7035 0.6619; 0.8978 0.7014 0.6610; 0.5969 0.9749 0.6339; 0.0980 0.9702 0.6339; 0.6530 0.4724 0.6338; 0.1513 0.4718 0.6337; 0.4027 0.4042 0.5882; 0.3479 0.9028 0.5882; 0.9024 0.4020 0.5880; 0.8475 0.9036 0.5879; 0.1526 0.1742 0.5595; 0.6524 0.1749 0.5594; 0.0976 0.6742 0.5594; 0.5980 0.6751 0.5593; 0.4025 0.1047 0.5140; 0.8476 0.6047 0.5140; 0.3475 0.6045 0.5140; 0.9029 0.1044 0.5139; 0.5974 0.3768 0.4854; 0.1528 0.8765 0.4853; 0.0977 0.3763 0.4853; 0.6528 0.8770 0.4853; 0.8476 0.3059 0.4400; 0.4025 0.8065 0.4400; 0.9031 0.8057 0.4400; 0.3475 0.3064 0.4398; 0.6526 0.5776 0.4114; 0.5972 0.0785 0.4113; 0.1529 0.5783 0.4111; 0.0975 0.0783 0.4111; 0.8474 0.0071 0.3660; 0.9035 0.5067 0.3658; 0.4021 0.5088 0.3656; 0.3468 0.0073 0.3655; 0.6000 0.7781 0.3381; 0.6526 0.2800 0.3375; 0.0974 0.7804 0.3368; 0.1526 0.2810 0.3368; 0.3584 0.7224 0.2923; 0.8956 0.2138 0.2919; 0.8520 0.7156 0.2917; 0.3965 0.2200 0.2914", "F": "0.4000 0.9687 0.7327; 0.8527 0.4723 0.7326; 0.8997 0.9719 0.7325; 0.3467 0.4606 0.7322; 0.1044 0.2561 0.7055; 0.6427 0.0094 0.2677; 0.6058 0.5111 0.2674; 0.1455 0.0088 0.2667; 0.0945 0.5053 0.2656; 0.2997 0.6074 0.2161", "Ge": "0.4956 0.9896 0.6858; 0.7538 0.4868 0.6854; 0.9961 0.9800 0.6847; 0.2548 0.4981 0.6839; 0.7493 0.1875 0.6110; 0.2503 0.1874 0.6109; 0.5025 0.6892 0.6107; 0.9993 0.6872 0.6105; 0.4999 0.3896 0.5368; 0.2504 0.8894 0.5368; 0.0000 0.3890 0.5367; 0.7502 0.8904 0.5366; 0.7501 0.5915 0.4627; 0.5001 0.0921 0.4626; 0.2500 0.5914 0.4626; 0.0004 0.0911 0.4625; 0.4998 0.7933 0.3887; 0.7506 0.2929 0.3887; 0.9999 0.7927 0.3885; 0.2502 0.2928 0.3883; 0.7471 0.9921 0.3147; 0.5025 0.4935 0.3146; 0.0018 0.4931 0.3142; 0.2478 0.9936 0.3139"}}, "notes_on_the_results": {"doubts": ["Some of its molecules are on no cation, and can turn at little cost, so its levels and the vacuum's step are those of just one of many nearly tied arrangements."]}, "run_times": ["a crystal's r²SCAN+rVV10 relaxation in VASP, with steps from PET-MAD (6 atoms): 347 s on 16 vCPUs (AMD EPYC).", "a search of the faces with the learned potential PET-MAD, 6 runs (36 to 92 atoms): 97 to 948 s each on 16 vCPUs (AMD EPYC, Intel Xeon).", "a film's r²SCAN+rVV10 relaxation in VASP, with steps from PET-MAD, 3 runs (36 atoms): 451 to 1,092 s each on 16 vCPUs (Intel Xeon).", "a film's r²SCAN+rVV10 relaxation in VASP, with steps from PET-MAD, 6 runs (92 atoms): 638 to 3,801 s each on 32 vCPUs (AMD EPYC, Intel Xeon).", "relaxations with the learned potential PET-MAD, 5 runs (36 to 92 atoms): 28 to 48 s each on 8 vCPUs (AMD EPYC, Intel Xeon).", "a film's single points in VASP, in r²SCAN+rVV10, r²SCAN, PBEsol and the LDA, with Bader's charges by critic2 (92 atoms): 2,099 s on 32 vCPUs (AMD EPYC).", "a film's one-shot HSE06 single point in VASP, after one in r²SCAN+rVV10 (92 atoms): 3,723 s on 32 vCPUs (AMD EPYC).", "a crystal's single points in VASP, in r²SCAN+rVV10, r²SCAN, PBEsol and the LDA, with Bader's charges by critic2, 2 runs (6 to 12 atoms): 152 to 303 s each on 8 vCPUs (AMD EPYC, Intel Xeon).", "a crystal's one-shot HSE06 single point in VASP, after one in r²SCAN+rVV10, 3 runs (6 to 12 atoms): 217 to 763 s each on 16 vCPUs (AMD EPYC, Intel Xeon).", "a crystal's single points in VASP, in r²SCAN+rVV10, r²SCAN, PBEsol and the LDA, with Bader's charges by critic2 (6 atoms): 267 s on 16 vCPUs (AMD EPYC).", "a film's single points in VASP, in r²SCAN+rVV10, r²SCAN, PBEsol and the LDA, with Bader's charges by critic2 (36 atoms): 723 s on 16 vCPUs (Intel Xeon).", "a film's one-shot HSE06 single point in VASP, after one in r²SCAN+rVV10 (36 atoms): 1,632 s on 16 vCPUs (AMD EPYC).", "a molecule's r²SCAN+rVV10 relaxation in VASP, and its single points in the other functionals (2 atoms): 496 s on 16 vCPUs (AMD EPYC)."]}